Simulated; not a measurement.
{"formula": "MnIBr4", "space_group": "C2/c", "property": "electric field gradients and quadrupole couplings", "method": {"name": "r²SCAN+U+rVV10 (U = 1.7 eV on Mn)", "program": "dft", "known_error": "In our tests on 74 crystals, none a known magnet or with a U, 83 quadrupole couplings lay typically 10% from the measured ones, but small ones can be far off, and in four salts with nearly degenerate d orbitals Fe's Mössbauer splittings were mostly 1.6 to 3 times too large."}, "notes": ["The gradients are for atoms at rest. Vzz is the tensor's principal value of largest size. A coupling is the size of eQVzz/h, for the isotope's tabulated quadrupole moment Q (Stone, IAEA, INDC(NDS)-0833, 2021). A site's number counts its element's sites in the structure's order.", "Spin–orbit coupling is left out, which can move the gradients at and beside I. In our tests it moved some heavy elements' by next to nothing, and Bi's in Bi₂Se₃ by over half.", "The gradients are those of the magnetic state, whose order, uneven filling of the orbitals or slight distortion can give a site a gradient or an asymmetry that the structure's symmetry forbids. Where it makes a site's atoms differ, the largest is given. An NQR line leaves out the hyperfine field of that order, which would split it.", "The remaining notes are on the crystal's structure and ground state.", "r²SCAN+U+rVV10 can choose the wrong magnetic order, or give one to a crystal that really has none."], "caution": "Some of these results are doubtful; see the notes after them.", "values": {"sites": {"Mn": {"Vzz_1e21_V_per_m2": 0.9, "asymmetry": 0.83, "isotope": "55Mn", "quadrupole_coupling_size_MHz": 7.14, "highest_NQR_line_MHz": 1.94}, "I": {"Vzz_1e21_V_per_m2": 144, "asymmetry": 0.05, "isotope": "127I", "quadrupole_coupling_size_MHz": 2392, "highest_NQR_line_MHz": 717}, "Br1": {"Vzz_1e21_V_per_m2": 42.0, "asymmetry": 0.55, "Vzz_axis": "along a (towards a neighbouring I)", "isotope": "79Br", "quadrupole_coupling_size_MHz": 314, "highest_NQR_line_MHz": 165}, "Br2": {"Vzz_1e21_V_per_m2": -23.0, "asymmetry": 0.44, "Vzz_axis": "at 88° to its shortest bond (to Mn)", "isotope": "79Br", "quadrupole_coupling_size_MHz": 172, "highest_NQR_line_MHz": 88.6}}}, "structure": {"cell": {"a": 8.538, "b": 16.013, "c": 6.732, "beta": 120.87}, "sites": [["Mn", "4e", 0, 0.0488, 0.25], ["I", "4e", 0, 0.6646, 0.25], ["Br", "8f", 0.1829, 0.1842, 0.2299], ["Br", "8f", 0.2103, 0.0535, 0.6929]], "relaxed_in": "r²SCAN+U+rVV10 (U = 1.7 eV on Mn)", "starting_structure": "a calculated one from the Alexandria database"}, "ground_state": {"method": "r²SCAN+U+rVV10", "program": "dft", "energy_above_hull_meV_per_atom": 80, "magnetic_order": "ferromagnetic"}, "notes_on_the_results": {"notes": ["By Löwdin's projections, Br1's p orbital along the axis of Vzz holds 1.50 electrons, and the two across it 1.89 each on average; Br2's p orbital along the axis of Vzz holds 1.96 electrons, and the two across it 1.77 each on average. These counts move charge from anions to cations, so they compare only between sites with like neighbours, and to about 0.03 electron. In our tests such counts followed large changes of a gradient, but not always those of about 10%.", "At Mn and I, a coarser mesh of k-points may change the gradient by up to a quarter, or by 0.04 × 10²¹ V/m² where it is small.", "Where the asymmetry is near 1, Vzz's sign and axis say little.", "The remaining notes are on the crystal's structure and ground state.", "The crystal's relaxation moved far from the starting structure.", "The electrons with a U may settle in several states, and this is the lowest that a search found in this cell.", "The crystal comes out as a metal with its U, which suits insulators: a U favours moments, and an order of charges or orbitals that would open a gap can be missed."]}, "run_times": {"this_property": ["r²SCAN+U+rVV10 single point with electric field gradients, 2 runs (12 atoms, spin-polarised): 1.8 min (240 k-points) and 4.2 min (480 k-points) on 16 vCPUs (Intel Xeon).", "r²SCAN+U+rVV10 single point (12 atoms, 240 k-points, spin-polarised): 1.9 min on 16 vCPUs (Intel Xeon).", "Together these used 2.1 vCPU-hours."]}}